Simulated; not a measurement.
{"property": "hyperfine couplings of a paramagnetic defect, as ESR and ENDOR would see them", "host": "wurtzite AlN", "formula": "AlN", "defect": "Li on a site of Al next to S on a site of N", "symbol": "Li_Al–S_N", "charge": 2, "spin_S": "3/2", "method": "Every coupling is calculated by DFT, and not measured, in the plane-wave PAW program VASP 6.6.1 (a patched build), with the tensors as in Szász, Hornos, Marsman and Gali (Phys. Rev. B 88, 075202). Each is under its method's name: the screened hybrid HSE06; DD-PBE0, an unscreened hybrid with a share of 1/ε∞ = 0.236 of exact exchange (with ε∞ from r²SCAN in our DFT code); the meta-GGA r²SCAN; or the GGA PBEsol. With less exact exchange a trapped carrier tends to spread further. The cell has 160 sites, on r²SCAN's lattice from our DFT code, with the Γ point alone, a cutoff of 435 eV and the PAW files Al_GW, Li_sv_GW, N and S_GW. The starting structure and the spin came from an earlier search over sites, shapes and spins, in r²SCAN and HSE06 in our DFT code. HSE06 relaxed it at that spin, aiming at forces under 0.05 eV/Å. Each method was then made self-consistent at that one structure and spin, from HSE06's orbitals. To show the one k-point's error, which is probably smaller in the hybrids, PBEsol was also run on a 2×2×2 Monkhorst–Pack mesh. The contact term includes VASP's perturbative term for the core's polarisation at N, which VASP finds with a GGA's potential in every method. It leaves out the frozen core's polarisation at Al and S. No zero-field splitting is given, since this method can't give one for spins on heavier atoms or on separate anions. The calculation is scalar-relativistic, with no spin–orbit coupling, and so has no g shift and no orbital term. It has no vibrations either. Nuclear spins, moments and abundances are from EasySpin's table, after Stone (IAEA INDC(NDS)-0658 and 0650).", "lab_check": "For nuclei other than transition-metal guests' own, the method passed its check against 73 measured couplings of 45 centres: HSE06's median error in a coupling's size was 7%, with 65 within 30%. DD-PBE0's was 7%, r²SCAN's 10% and PBEsol's 19%. HSE06's median error in 16 measured quadrupole couplings' sizes was 8%, and 58 of 71 centres had the point group of their source's model. Signs weren't checked, and many of the measured values were read from abstracts or from others' tables. Another 8 measured centres have no finished calculation.", "known_error": "In tests in HSE06 on a few centres, the largest coupling of the atom with the most spin changed by up to 7% in a cell twice as large (5 centres, in SiC, AlN, Si₃N₄ and HfO₂), by up to 3% with a higher cutoff and finer grids (9 centres), and by under 1% when relaxed further (10). In the first two of those tests, weaker couplings changed by up to 11% and 6%. All of those were at the Γ point. For five more centres in smaller cells of InGaZnO₄, In₂O₃ and ZnO, three of them at a mean-value point, the higher cutoff and finer grids changed none by over 4%. In narrower gaps the spin reaches further, and the errors are larger: for Se⁺ in Si, in PBEsol, 512 sites on a mesh changed the nearest Si's coupling by about 20%, and a weaker one by over a factor of two. Each PAW file was tested on a few small radicals or free ions, against all-electron X2C in PySCF in the same functional, with the coupling's operator by our own code. Each isotope below has VASP's error in a for the worst test with s-like spin, and for the worst with pure p or d spin, whose a comes from polarisation alone, where there was such a test. Those errors are percentages of the all-electron HSE06 value, and a positive one lies on the side away from zero. With p or d spin, much of r²SCAN's and PBEsol's difference from HSE06 in a is this error in the core's treatment, so b and the atoms' spins compare the functionals more fairly. The field gradients weren't tested in that way. Quadrupole couplings of B, Zn, Ga, Ge and In may be somewhat off. Searching 61 defects again, with three times the random moves, found a lower state at 7 of their 183 stable charges (4%).", "definitions": "Couplings are for H = S·A·I, with the state's whole spin S, and include the sign of the isotope's magnetic moment. The isotropic part a is the contact term. The axial part b is half of the dipolar principal value of largest size, so an axial tensor has a + 2b along its axis and a − b across it. At g = 2, 28.0 MHz splits a line by 1 mT. Vzz is the electric field gradient's principal value of largest size, and η is |Vxx − Vyy|/|Vzz|. In the methods other than HSE06, b and Vzz are from the principal values whose axes lie nearest to HSE06's. An atom's spin is the net spin, in electrons, of all the space that is nearer to it than to any other atom, so a vacancy's is shared among its neighbours. The parts by angular momentum are those within its PAW sphere, which misses much of a diffuse orbital and can take in some of a neighbour's. Places are in Å from the defect's middle. They and the axes are in the Cartesian frame of the primitive cell below. A small v is a vacancy.", "notes": ["Another state, with Sz = 1/2, was relaxed too, and in HSE06 lies 0.01 eV above this one, which is too close to tell which is the ground state. That one has opposed spins, and so is a mixture of spin states, whose own energies usually lie further apart.", "The quadrupole coupling of Al may be somewhat too small, through its PAW file.", "The quadrupole coupling of Li may be somewhat too large. "], "structure_in_HSE06": {"in_words": "One S lies 0.41 Å from a 4-fold site of N, with 3 Al at 2.27 Å and 1 Li at 2.30 Å. One Li lies 0.81 Å from a 4-fold site of Al, with 4 N at 2.05 to 2.19 Å, 1 S at 2.30 Å and 3 Al at 2.58 Å. Those two atoms are 2.30 Å apart.", "atoms_as_element_x_y_z_spin": ["S 0.00 0.00 1.15 0.17", "Li 0.00 0.00 -1.15 0.10", "N -1.77 1.03 -1.02 0.75", "N 1.77 1.02 -1.02 0.75", "N 0.00 -2.05 -1.02 0.75", "N 0.00 0.00 -3.34 0.02", "Al 1.74 1.01 2.19 0.01", "Al -1.74 1.01 2.19 0.01", "Al 0.00 -2.01 2.19 0.01", "Al -1.60 0.93 -2.95 0.00", "Al 0.00 -1.85 -2.95 0.00", "Al 1.60 0.93 -2.95 0.00"]}, "spin_on_all_atoms_by_element": {"HSE06": {"Al": 0.04, "Li": 0.1, "N": 2.69, "S": 0.17}, "DD-PBE0": {"Al": 0.05, "Li": 0.1, "N": 2.69, "S": 0.17}, "r²SCAN": {"Al": 0.04, "Li": 0.09, "N": 2.69, "S": 0.18}, "PBEsol": {"Al": 0.1, "Li": 0.08, "N": 2.6, "S": 0.22}, "PBEsol on the mesh": {"Al": 0.1, "Li": 0.08, "N": 2.6, "S": 0.22}}, "isotopes": {"³³S": {"I": "3/2", "γ/2π_MHz/T": 3.272, "Q_barn": -0.0678, "natural_abundance_percent": 0.76, "tests_on_radicals": {"with s-like spin": {"all_electron_a_in_HSE06_MHz": 230, "VASP's_error_percent": {"HSE06": 1, "r²SCAN": -3, "PBEsol": 3}}, "with pure p spin": {"all_electron_a_in_HSE06_MHz": 34.3, "VASP's_error_percent": {"HSE06": -1, "r²SCAN": -18, "PBEsol": 18}}, "VASP's_error_in_b_in_HSE06_percent": 0}}, "⁷Li": {"I": "3/2", "γ/2π_MHz/T": 16.548, "Q_barn": -0.04, "natural_abundance_percent": 92.41, "tests_on_radicals": {"with s-like spin": {"all_electron_a_in_HSE06_MHz": 385, "VASP's_error_percent": {"HSE06": -5, "r²SCAN": -7, "PBEsol": -4}}}}, "¹⁴N": {"I": "1", "γ/2π_MHz/T": 3.078, "Q_barn": 0.02044, "natural_abundance_percent": 99.632, "tests_on_radicals": {"with s-like spin": {"all_electron_a_in_HSE06_MHz": 127, "VASP's_error_percent": {"HSE06": 2, "r²SCAN": 13, "PBEsol": 5}}, "with pure p spin": {"all_electron_a_in_HSE06_MHz": 26.2, "VASP's_error_percent": {"HSE06": 6, "r²SCAN": 67, "PBEsol": 22}}, "VASP's_error_in_b_in_HSE06_percent": 3}}, "²⁷Al": {"I": "5/2", "γ/2π_MHz/T": 11.103, "Q_barn": 0.1466, "natural_abundance_percent": 100.0, "tests_on_radicals": {"with s-like spin": {"all_electron_a_in_HSE06_MHz": 640, "VASP's_error_percent": {"HSE06": -1, "r²SCAN": -5, "PBEsol": 0}}, "with pure p spin": {"all_electron_a_in_HSE06_MHz": -118, "VASP's_error_percent": {"HSE06": 4, "r²SCAN": 11, "PBEsol": -4}}, "VASP's_error_in_b_in_HSE06_percent": 0}}}, "about_the_shells": "No symmetry was imposed on the runs. The approximate point group has those of the crystal's operations that keep the nearby atoms within 0.07 Å (0.2 Å in a flexible network, if its bonds match), and the main spins and their couplings within 15%, in HSE06 or on a mesh if one was run. Spins and tensors are averaged over it, since the supercell and its k-point often have less symmetry than the defect. Where they split like nuclei by more than that, the group found is too low. A shell is the nuclei of one element that lie about as far from the defect's middle and whose principal values match within about 5% of the largest, by symmetry or by chance. Its values are their mean, and its place, neighbours and axis are those of one of them. Only the defect's own atoms, those with the most spin and the most strongly coupled are given, and none that lies nearly as close to the defect's image in the next cell. The values are for one frozen structure, whose spin can be gathered on fewer atoms than ESR finds. A real centre that hops or tunnels between like distortions shows their average, and one on another of the host's sites may differ.", "approximate_point_group": "C3v", "shells": [{"nucleus": "³³S", "count": 1, "role": "the defect's own", "place_Å": "0.00 0.00 1.15", "from_the_nearest_atom_with_the_most_spin_Å": 2.98, "neighbours": "3 Al at 2.27 Å and 1 Li at 2.30 Å", "spin_on_each_atom": {"HSE06": 0.168, "DD-PBE0": 0.169, "r²SCAN": 0.182, "PBEsol": 0.224, "PBEsol on the mesh": 0.222}, "spin_in_its_sphere_in_HSE06": {"s": 0.017, "p": 0.113, "d": 0.003}, "isotropic_a_MHz": {"HSE06": 25.4, "DD-PBE0": 25.3, "r²SCAN": 27.7, "PBEsol": 23.1, "PBEsol on the mesh": 23.3}, "axial_b_MHz": {"HSE06": 2.94, "DD-PBE0": 2.95, "r²SCAN": 2.94, "PBEsol": 3.22, "PBEsol on the mesh": 3.2}, "principal_values_in_HSE06_MHz": [31.3, 22.5, 22.5], "axis_of_b_in_HSE06": "0.00 0.00 1.00", "quadrupole_coupling_eQVzz/h_MHz": {"HSE06": -3.71, "DD-PBE0": -3.72, "r²SCAN": -3.63, "PBEsol": -4.32, "PBEsol on the mesh": -4.04}, "η_in_HSE06": 0.0}, {"nucleus": "⁷Li", "count": 1, "role": "the defect's own", "place_Å": "0.00 0.00 -1.15", "from_the_nearest_atom_with_the_most_spin_Å": 2.05, "neighbours": "4 N at 2.05 to 2.19 Å, 1 S at 2.30 Å and 3 Al at 2.58 Å", "spin_on_each_atom": {"HSE06": 0.1, "DD-PBE0": 0.1, "r²SCAN": 0.092, "PBEsol": 0.082, "PBEsol on the mesh": 0.084}, "spin_in_its_sphere_in_HSE06": {"s": 0.003, "p": 0.013}, "isotropic_a_MHz": {"HSE06": 9.04, "DD-PBE0": 9.02, "PBEsol": 5.2, "PBEsol on the mesh": 6.28}, "axial_b_MHz": {"HSE06": -1.79, "DD-PBE0": -1.78, "r²SCAN": -1.71, "PBEsol": -1.35, "PBEsol on the mesh": -1.35}, "principal_values_in_HSE06_MHz": [10.8, 10.8, 5.45], "axis_of_b_in_HSE06": "0.00 0.00 1.00", "quadrupole_coupling_eQVzz/h_MHz": {"HSE06": 0.03, "DD-PBE0": 0.03, "r²SCAN": 0.02, "PBEsol": -0.05, "PBEsol on the mesh": -0.05}}, {"nucleus": "¹⁴N", "count": 3, "role": "the one with the most spin in HSE06", "place_Å": "0.00 -2.05 -1.02", "neighbours": "3 Al at 1.90 to 1.94 Å and 1 Li at 2.05 Å", "spin_on_each_atom": {"HSE06": 0.755, "DD-PBE0": 0.753, "r²SCAN": 0.72, "PBEsol": 0.613, "PBEsol on the mesh": 0.616}, "spin_in_its_sphere_in_HSE06": {"s": 0.018, "p": 0.502}, "isotropic_a_MHz": {"HSE06": 7.38, "DD-PBE0": 7.2, "r²SCAN": 14.4, "PBEsol": 5.18, "PBEsol on the mesh": 5.14}, "core's_part_of_a_in_HSE06_MHz": -11.8, "axial_b_MHz": {"HSE06": 11.9, "DD-PBE0": 11.9, "r²SCAN": 11.5, "PBEsol": 9.39, "PBEsol on the mesh": 9.52}, "principal_values_in_HSE06_MHz": [31.1, -4.54, -4.44], "axis_of_b_in_HSE06": "0.00 0.89 0.46", "quadrupole_coupling_eQVzz/h_MHz": {"HSE06": 5.45, "DD-PBE0": 5.44, "r²SCAN": 5.14, "PBEsol": 4.16, "PBEsol on the mesh": 4.23}, "η_in_HSE06": 0.04}, {"nucleus": "²⁷Al", "count": 6, "place_Å": "-3.18 -0.03 -0.32", "from_the_nearest_atom_with_the_most_spin_Å": 1.89, "neighbours": "4 N at 1.87 to 1.89 Å", "spin_on_each_atom": {"HSE06": -0.003, "DD-PBE0": -0.003, "r²SCAN": -0.005, "PBEsol": -0.001, "PBEsol on the mesh": -0.001}, "spin_in_its_sphere_in_HSE06": {"s": -0.003, "p": -0.005, "d": 0.003}, "isotropic_a_MHz": {"HSE06": -9.22, "DD-PBE0": -9.16, "r²SCAN": -9.3, "PBEsol": -7.64, "PBEsol on the mesh": -7.44}, "axial_b_MHz": {"HSE06": 0.29, "DD-PBE0": 0.29, "r²SCAN": 0.24, "PBEsol": 0.28, "PBEsol on the mesh": 0.26}, "principal_values_in_HSE06_MHz": [-9.56, -9.46, -8.63], "axis_of_b_in_HSE06": "0.79 0.40 -0.46", "quadrupole_coupling_eQVzz/h_MHz": {"HSE06": -3.6, "DD-PBE0": -3.6, "r²SCAN": -3.35, "PBEsol": -3.18, "PBEsol on the mesh": -3.12}, "η_in_HSE06": 0.96}, {"nucleus": "²⁷Al", "count": 3, "place_Å": "0.00 -1.85 -2.95", "from_the_nearest_atom_with_the_most_spin_Å": 1.94, "neighbours": "4 N at 1.85 to 1.94 Å and 1 Li at 2.58 Å", "spin_on_each_atom": {"HSE06": 0.005, "DD-PBE0": 0.005, "r²SCAN": 0.003, "PBEsol": 0.006, "PBEsol on the mesh": 0.006}, "spin_in_its_sphere_in_HSE06": {"s": -0.002, "p": -0.001, "d": 0.005}, "isotropic_a_MHz": {"HSE06": -7.62, "DD-PBE0": -7.59, "r²SCAN": -8.06, "PBEsol": -6.51, "PBEsol on the mesh": -6.52}, "axial_b_MHz": {"HSE06": 0.87, "DD-PBE0": 0.87, "r²SCAN": 0.76, "PBEsol": 0.69, "PBEsol on the mesh": 0.7}, "principal_values_in_HSE06_MHz": [-8.55, -8.44, -5.88], "axis_of_b_in_HSE06": "0.00 -0.20 0.98", "quadrupole_coupling_eQVzz/h_MHz": {"HSE06": 8.7, "DD-PBE0": 8.69, "r²SCAN": 8.07, "PBEsol": 7.34, "PBEsol on the mesh": 7.33}, "η_in_HSE06": 0.5}, {"nucleus": "¹⁴N", "count": 6, "place_Å": "-4.67 0.90 -0.94", "from_the_nearest_atom_with_the_most_spin_Å": 2.91, "neighbours": "4 Al at 1.87 to 1.90 Å", "spin_on_each_atom": {"HSE06": 0.036, "DD-PBE0": 0.036, "r²SCAN": 0.042, "PBEsol": 0.052, "PBEsol on the mesh": 0.049}, "spin_in_its_sphere_in_HSE06": {"s": 0.001, "p": 0.027}, "isotropic_a_MHz": {"HSE06": 0.78, "DD-PBE0": 0.75, "r²SCAN": 1.05, "PBEsol": 0.47, "PBEsol on the mesh": 0.53}, "core's_part_of_a_in_HSE06_MHz": -0.65, "axial_b_MHz": {"HSE06": 0.72, "DD-PBE0": 0.73, "r²SCAN": 0.83, "PBEsol": 0.94, "PBEsol on the mesh": 0.88}, "principal_values_in_HSE06_MHz": [2.22, 0.06, 0.05], "axis_of_b_in_HSE06": "1.00 0.02 -0.01", "quadrupole_coupling_eQVzz/h_MHz": {"HSE06": 0.1, "DD-PBE0": 0.1, "r²SCAN": 0.13, "PBEsol": 0.19, "PBEsol on the mesh": 0.16}}, {"nucleus": "²⁷Al", "count": 3, "place_Å": "0.00 -2.01 2.19", "from_the_nearest_atom_with_the_most_spin_Å": 3.21, "neighbours": "3 N at 1.85 to 1.86 Å and 1 S at 2.27 Å", "spin_on_each_atom": {"HSE06": 0.01, "DD-PBE0": 0.01, "r²SCAN": 0.01, "PBEsol": 0.013, "PBEsol on the mesh": 0.013}, "spin_in_its_sphere_in_HSE06": {"p": 0.003, "d": 0.001}, "isotropic_a_MHz": {"HSE06": 0.69, "DD-PBE0": 0.72, "r²SCAN": 0.49, "PBEsol": -0.17, "PBEsol on the mesh": 0.02}, "axial_b_MHz": {"HSE06": 0.56, "DD-PBE0": 0.57, "r²SCAN": 0.57, "PBEsol": 0.66, "PBEsol on the mesh": 0.68}, "principal_values_in_HSE06_MHz": [1.82, 0.31, -0.06], "axis_of_b_in_HSE06": "0.00 0.85 -0.53", "quadrupole_coupling_eQVzz/h_MHz": {"HSE06": 13.3, "DD-PBE0": 13.3, "r²SCAN": 12.7, "PBEsol": 12.7, "PBEsol on the mesh": 12.7}, "η_in_HSE06": 0.22}, {"nucleus": "¹⁴N", "count": 6, "place_Å": "1.57 -2.71 -3.44", "from_the_nearest_atom_with_the_most_spin_Å": 2.95, "neighbours": "4 Al at 1.85 to 1.90 Å", "spin_on_each_atom": {"HSE06": 0.019, "DD-PBE0": 0.019, "r²SCAN": 0.022, "PBEsol": 0.027, "PBEsol on the mesh": 0.028}, "spin_in_its_sphere_in_HSE06": {"s": 0.001, "p": 0.015}, "isotropic_a_MHz": {"HSE06": 0.32, "DD-PBE0": 0.31, "r²SCAN": 0.44, "PBEsol": 0.15, "PBEsol on the mesh": 0.18}, "core's_part_of_a_in_HSE06_MHz": -0.35, "axial_b_MHz": {"HSE06": 0.41, "DD-PBE0": 0.42, "r²SCAN": 0.47, "PBEsol": 0.51, "PBEsol on the mesh": 0.53}, "principal_values_in_HSE06_MHz": [1.15, -0.11, -0.07], "axis_of_b_in_HSE06": "-0.60 0.13 0.79", "quadrupole_coupling_eQVzz/h_MHz": {"HSE06": -0.08, "DD-PBE0": -0.08, "r²SCAN": -0.07, "PBEsol": -0.05, "PBEsol on the mesh": -0.05}}], "agreement_between_methods": {"about": "Each is against HSE06. The overlap is 1 − Σ|s − s′|/Σ(|s| + |s′|) over all atoms, and is 1 where their spins are the same. The counts and the mean are over the shells above that have a principal value of 5 MHz or more in HSE06, and the mean is of the changes' sizes, in the principal value whose axis lies nearest to that of HSE06's largest. DD-PBE0 has nearly HSE06's share of exact exchange in this host, so their agreement is little test.", "DD-PBE0": {"overlap_of_the_atoms'_spins": 1.0, "shells_with_the_same_sign_of_a": "5 of 5", "same_strongest_shell": true, "mean_change_in_the_largest_principal_value_percent": 0}, "r²SCAN": {"overlap_of_the_atoms'_spins": 0.96, "shells_with_the_same_sign_of_a": "4 of 4", "same_strongest_shell": false, "mean_change_in_the_largest_principal_value_percent": 8}, "PBEsol": {"overlap_of_the_atoms'_spins": 0.85, "shells_with_the_same_sign_of_a": "5 of 5", "same_strongest_shell": true, "mean_change_in_the_largest_principal_value_percent": 20}}, "host_crystal": {"space_group": "P6_3mc", "primitive_cell_Å": ["3.1071 0.0000 0.0000", "-1.5536 2.6908 0.0000", "0.0000 0.0000 4.9789"], "supercell_matrix": [[-4, 0, 0], [1, -2, 2], [2, 5, 0]], "nearest_image_Å": 12.4}, "run_times": ["a rough start in PBEsol or PBEsol+U, an HSE06 relaxation, and the couplings in HSE06 and then in the three other methods, and in PBEsol on a mesh, in VASP (160 atoms): 2,732 s on 16 vCPUs (AMD EPYC).", "a rough start in PBEsol or PBEsol+U and an HSE06 relaxation of the other state, in VASP (160 atoms): 758 s on 16 vCPUs (Intel Xeon)."]}